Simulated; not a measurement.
{"molecule": "IrI(CO)3", "what": "How tricarbonyliodoiridium ionises, takes up an electron and breaks into ions, in the gas", "formula": "C3IIrO3", "ligands": {"CO": "carbonyl"}, "about": "Each species is calculated as one molecule in vacuum, in its lowest form found. Molecules are chosen to fill series, and some have never been made.", "series": ["The ions of MI(CO)3, in the gas", "The ions of Ir(CO)3X, in the gas", "The ions of IrI(CO)ₙ, in the gas", "Ions by the loss of I from MI(CO)3, in the gas", "Ions by the loss of X from Ir(CO)3X, in the gas", "Ions by the loss of I from IrI(CO)ₙ, in the gas", "Ions by the loss of CO from MI(CO)3, in the gas", "Ions by the loss of CO from Ir(CO)3X, in the gas", "Ions by the loss of CO from IrI(CO)ₙ, in the gas"], "method": {"program": "PySCF 2.15.1, with density fitting. Our own code converges most of its orbitals, by direct minimisation, moves the atoms, and does some of its sums in a faster order.", "structures": "Relaxed in ωB97X-D3(BJ) and def2-TZVP (def2-SVP on C and H past 12 atoms), with core potentials beyond Kr, and with diffuse s and p functions for an anion. Differences of its forces gave the harmonic vibrations. Hirshfeld's charges and spins rest on spherical, spin-restricted Hartree–Fock atoms in their ground configurations, with fractional fillings.", "search": "A neutral's shapes, conformers and spins were searched with the learned potential OrbMol-v2, and then with DFT. Each ion was relaxed in its likely spins, first in def2-SVP, from the neutral's structure, from forms that the potential proposed and, with up to 8 atoms, from stretched and bent ones. It's the lowest form that any start reached, even if its bonds changed. Other isomers weren't searched for, and may lie lower.", "energies": "Differences of single points on those structures, with all electrons and scalar relativity (X2C), in x2c-TZVPPall with diffuse s, p and d functions (on H, x2c-TZVPall with a diffuse s). Each electronic state is the lowest found in ωB97X-D3(BJ), and the other methods start from it. Open shells are unrestricted, and so is a singlet where that was found to lower it. The main method is ωB97M-V, whose VV10 term is added after convergence, and B2GP-PLYP is a double hybrid. Each species has the spin that is lowest in ωB97M-V, unless all three other functionals put another lower. PBE0, and r²SCAN more so, tend to spread a hole or an extra electron too widely, which makes such ions too stable. An anion counts only if it holds its electron, in ωB97M-V and at its own structure, since the energy of one that doesn't depends on the basis.", "CCSD(T)": "On BHandHLYP's determinant of the same state, in x2c-QZVPPall with diffuse s to f functions (on H, x2c-TZVPPall with diffuse s and p). The empty orbitals are cut to the natural ones with fillings over about 10⁻⁴, and MP2 adds the rest. The valence is correlated, with the outer core of groups 1 to 12 and the filled d shell of groups 13 and 14. It isn't extrapolated to a complete basis.", "shared_terms": "Every method's value includes the same spin–orbit shift, from two-component X2C with Boettger's screening, in a split-valence basis, with 30% exact and 70% non-collinear Slater exchange, whose spin part is scaled where a transition metal's spin would otherwise change. In tests that scaling itself lowered a state by up to 0.14 eV (2% of an ionisation energy), and which states had it isn't recorded. The shift can also miss much of a degenerate level's lowering, which matters most in small radicals of heavy metals. Adiabatic values and thresholds are for 0 K, with the same unscaled zero-point energies. Vertical ones have none. An affinity is positive where the anion lies below the neutral.", "neutrals_whose_search_was_refined_in_PBE0-D3(BJ)_in_dft": ["Ir(CO)3", "CO"]}, "checks_against_measurements": ["On 24 measured vertical ionisation energies of transition metals' compounds (d⁰ and d¹⁰ halides and oxides, metallocenes and two carbonyls), ωB97M-V is off by a mean of 0.22 eV (2.3%), which passes the limit of 5% that was set beforehand, as do its trends. It had no case like this one, so this counts as unchecked.", "On 23 measured adiabatic ionisation energies of transition metals' compounds (small oxides, carbonyls, Cp compounds and three monofluorides), ωB97M-V is off by a mean of 0.22 eV (2.9%), which passes the limit of 5% that was set beforehand, as do its trends. It had no case like this one, so this counts as unchecked.", "On 36 measured adiabatic electron affinities of transition metals' compounds (mostly oxides and carbonyls, with only two halides), ωB97M-V is off by a mean of 0.20 eV (9.8%), which passes the limit of 12% that was set beforehand, as do its trends. It had no case like this one, so this counts as unchecked.", "On 14 measured vertical detachment energies (two thirds of them of metal halides' closed-shell anions), ωB97M-V is off by a mean of 0.13 eV (2.7%), but that is too few to judge. It gave no value for 1 more. Its mean signed error is -2.0%, and its largest is 0.22 eV. Its differences between related molecules are 17% off, and 5 of the 5 that are clearly not zero have the right sign. The other methods' mean errors are PBE0-D3(BJ) 11.1% on 14, r²SCAN-D4 15.0% on 14, B2GP-PLYP-D3(BJ) 5.4% on 14, CCSD(T) 1.2% on 14.", "On 16 measured thresholds of dissociative ionisation (of halomethanes, three hydrides and three carbonyls), ωB97M-V is off by a mean of 0.25 eV (2.1%), which passes the limit of 3% that was set beforehand, as do its trends. It had no case like this one, so this counts as unchecked.", "Vertical affinities and the other thresholds have no check of their own."], "check_of_the_search": "120 of these molecules, of up to 25 atoms, were drawn at random and calculated again from other starts, with twice the search. Of 63 main-group ones, 59 kept their ionisation energies and adiabatic affinity within 0.05 eV (about 0.5% of an ionisation energy), and in 1 a value changed by over 0.2 eV or only one search found the ion. Of 57 with a transition metal, 54 kept their ionisation energies and adiabatic affinity within 0.05 eV (about 0.5% of an ionisation energy), and in none a value changed by over 0.2 eV or only one search found the ion.", "check_in_a_second_code": "Psi4 1.11 repeated ωB97M-V's single points for 56 small molecules drawn at random, from its own first guess and with no search for the electronic state. Of 99 adiabatic ionisation energies and affinities, 88 agree within 0.02 eV (about 0.2% of an ionisation energy, or 1% of an affinity), and 9 differ by over 0.1 eV. In 8 of those Psi4's total energies are the higher, as they would be if it stopped in a higher state. The median difference is 0.3 meV. ", "doubts": ["ωB97X-D3(BJ)'s bonds from iodine to heavy atoms are often 1 to 2% shorter than PBE0-D3(BJ)'s, and probably too short and stiff. We estimate that this lowers every method's vertical affinity and detachment energy by about 0.05 eV for each iodine, and by up to 0.3 eV (10 to 17%) in SnI4.", "Some of these results are doubtful; see the notes after them."], "ionisation": {"vertical_ionisation_energy": {"eV": {"ωB97M-V": 8.64, "PBE0-D3(BJ)": 8.66, "r²SCAN-D4": 8.65, "B2GP-PLYP-D3(BJ)": 8.68, "CCSD(T)": 8.65}, "agreement": "They agree on its sign, and span 0.04 eV (0% of ωB97M-V's).", "of_which_eV": {"spin–orbit": -0.29}}, "adiabatic_ionisation_energy": {"eV": {"ωB97M-V": 8.58, "PBE0-D3(BJ)": 8.62, "r²SCAN-D4": 8.64, "B2GP-PLYP-D3(BJ)": 8.77, "CCSD(T)": 8.66}, "agreement": "They agree on its sign, and span 0.19 eV (2% of ωB97M-V's).", "of_which_eV": {"zero-point": 0.0, "spin–orbit": -0.16}}, "the_ion's_relaxation_from_the_neutral's_structure_in_ωB97M-V_eV": -0.19, "the_orbital_that_is_emptied_in_ωB97M-V": {"percent_on": {"I 5p": 76, "Ir 5d": 14, "C 2p": 5, "O 2p": 4}, "rms_radius_Å": 2.1, "without_that_electron_it_is_a": "doublet"}}, "attachment": {"vertical_electron_affinity": {"eV": {"ωB97M-V": 1.4, "PBE0-D3(BJ)": 1.53, "r²SCAN-D4": 1.58, "B2GP-PLYP-D3(BJ)": 1.35, "CCSD(T)": 1.32}, "agreement": "They agree on its sign, and span 0.26 eV (19% of ωB97M-V's).", "of_which_eV": {"spin–orbit": 0.0}}, "adiabatic_electron_affinity": {"eV": {"ωB97M-V": 1.71, "PBE0-D3(BJ)": 1.88, "r²SCAN-D4": 2.02, "B2GP-PLYP-D3(BJ)": 1.8, "CCSD(T)": 1.7}, "agreement": "They agree on its sign, and span 0.32 eV (19% of ωB97M-V's).", "of_which_eV": {"zero-point": 0.04, "spin–orbit": 0.03}}, "anion's_vertical_detachment_energy": {"eV": {"ωB97M-V": 2.28, "PBE0-D3(BJ)": 2.35, "r²SCAN-D4": 2.39, "B2GP-PLYP-D3(BJ)": 2.28, "CCSD(T)": 2.21}, "agreement": "They agree on its sign, and span 0.18 eV (8% of ωB97M-V's).", "of_which_eV": {"spin–orbit": -0.02}}, "the_ion's_relaxation_from_the_neutral's_structure_in_ωB97M-V_eV": -0.23, "the_extra_electron's_orbital_in_the_relaxed_anion_in_ωB97M-V": {"percent_on": {"C 2p": 40, "Ir 5d": 17, "O 2p": 17, "I 5p": 9, "C 2s": 7, "beyond the free atoms' filled and partly filled shells": 10}, "rms_radius_Å": 2.3, "without_that_electron_it_is_a": "singlet"}}, "breaking": {"a_threshold_is": "The least energy that an electron has to bring, for two parts at rest in their lowest forms. An ion can appear later than that, since no barrier or rate of breaking is calculated, and attachment happens only at the molecule's resonances, which aren't calculated either. A negative threshold means that the step gives out energy. To break a bond into neutrals or an ion pair, an electron usually has to excite the molecule first, which can take several eV more than the energy given. Only the breaks that are listed were calculated, and another, such as one within a ligand or the loss of H2 or HX, may need less.", "breaks": [{"parts": [{"species": "Ir(CO)3", "name": "tricarbonyliridium", "spins": {"Ir(CO)3": "doublet", "Ir(CO)3⁺": "singlet", "Ir(CO)3⁻": "singlet"}, "in_ωB97M-V_eV": {"adiabatic ionisation energy": 7.53, "adiabatic electron affinity": 2.43}}, {"species": "I", "name": "iodine atom", "spins": {"I": "doublet", "I⁺": "triplet", "I⁻": "singlet"}, "in_ωB97M-V_eV": {"adiabatic ionisation energy": 10.32, "adiabatic electron affinity": 2.92}}], "thresholds": [{"bond dissociation energy at 0 K": "IrI(CO)3 → Ir(CO)3 + I", "eV": {"ωB97M-V": 2.97, "PBE0-D3(BJ)": 2.99, "r²SCAN-D4": 2.91, "B2GP-PLYP-D3(BJ)": 3.09, "CCSD(T)": 3.01}, "agreement": "They agree on its sign, and span 0.18 eV (6% of ωB97M-V's).", "of_which_eV": {"zero-point": -0.06, "spin–orbit": -0.28}}, {"dissociative ionisation": "e⁻ + IrI(CO)3 → Ir(CO)3⁺ + I + 2 e⁻", "eV": {"ωB97M-V": 10.5, "PBE0-D3(BJ)": 10.76, "r²SCAN-D4": 10.87, "B2GP-PLYP-D3(BJ)": 10.84, "CCSD(T)": 10.61}, "agreement": "They agree on its sign, and span 0.37 eV (4% of ωB97M-V's).", "of_which_eV": {"zero-point": -0.02, "spin–orbit": -0.28}, "dissociation_energy_of_IrI(CO)3⁺_into_these_in_ωB97M-V_eV": 1.93}, {"dissociative ionisation": "e⁻ + IrI(CO)3 → Ir(CO)3 + I⁺ + 2 e⁻", "eV": {"ωB97M-V": 13.29, "PBE0-D3(BJ)": 13.36, "r²SCAN-D4": 13.3, "B2GP-PLYP-D3(BJ)": 13.36, "CCSD(T)": 13.27}, "agreement": "They agree on its sign, and span 0.09 eV (1% of ωB97M-V's).", "of_which_eV": {"zero-point": -0.06, "spin–orbit": -0.49}, "dissociation_energy_of_IrI(CO)3⁺_into_these_in_ωB97M-V_eV": 4.71}, {"dissociative attachment": "e⁻ + IrI(CO)3 → Ir(CO)3⁻ + I", "eV": {"ωB97M-V": 0.53, "PBE0-D3(BJ)": 0.41, "r²SCAN-D4": 0.2, "B2GP-PLYP-D3(BJ)": 0.31, "CCSD(T)": 0.41}, "agreement": "They agree on its sign, and span 0.33 eV (62% of ωB97M-V's).", "of_which_eV": {"zero-point": -0.09, "spin–orbit": -0.29}, "dissociation_energy_of_IrI(CO)3⁻_into_these_in_ωB97M-V_eV": 2.24}, {"dissociative attachment": "e⁻ + IrI(CO)3 → Ir(CO)3 + I⁻", "eV": {"ωB97M-V": 0.04, "PBE0-D3(BJ)": 0.03, "r²SCAN-D4": -0.09, "B2GP-PLYP-D3(BJ)": 0.18, "CCSD(T)": 0.07}, "agreement": "They disagree on its sign, and span 0.27 eV.", "of_which_eV": {"zero-point": -0.06, "spin–orbit": 0.02}, "dissociation_energy_of_IrI(CO)3⁻_into_these_in_ωB97M-V_eV": 1.75}, {"ion pair": "e⁻ + IrI(CO)3 → Ir(CO)3⁺ + I⁻ + e⁻", "eV": {"ωB97M-V": 7.58, "PBE0-D3(BJ)": 7.8, "r²SCAN-D4": 7.86, "B2GP-PLYP-D3(BJ)": 7.93, "CCSD(T)": 7.67}, "agreement": "They agree on its sign, and span 0.35 eV (5% of ωB97M-V's).", "of_which_eV": {"zero-point": -0.02, "spin–orbit": 0.03}}]}, {"parts": [{"species": "IrI(CO)2", "name": "dicarbonyliodoiridium", "spins": {"IrI(CO)2": "singlet", "IrI(CO)2⁺": "doublet", "IrI(CO)2⁻": "doublet"}, "in_ωB97M-V_eV": {"adiabatic ionisation energy": 8.87, "adiabatic electron affinity": 2.24}}, {"species": "CO", "name": "carbon monoxide", "spins": {"CO": "singlet", "CO⁺": "doublet"}, "in_ωB97M-V_eV": {"adiabatic ionisation energy": 14.21}, "notes": ["No form of CO⁻ was found that holds its electron and lies less than 1 eV above CO, in ωB97X-D3(BJ) and without zero-point energy."]}], "thresholds": [{"bond dissociation energy at 0 K": "IrI(CO)3 → IrI(CO)2 + CO", "eV": {"ωB97M-V": 1.61, "PBE0-D3(BJ)": 1.71, "r²SCAN-D4": 1.69, "B2GP-PLYP-D3(BJ)": 1.66, "CCSD(T)": 1.51}, "agreement": "They agree on its sign, and span 0.20 eV (12% of ωB97M-V's).", "of_which_eV": {"zero-point": -0.09, "spin–orbit": -0.03}}, {"dissociative ionisation": "e⁻ + IrI(CO)3 → IrI(CO)2⁺ + CO + 2 e⁻", "eV": {"ωB97M-V": 10.48, "PBE0-D3(BJ)": 10.63, "r²SCAN-D4": 10.62, "B2GP-PLYP-D3(BJ)": 10.74, "CCSD(T)": 10.52}, "agreement": "They agree on its sign, and span 0.26 eV (2% of ωB97M-V's).", "of_which_eV": {"zero-point": -0.1, "spin–orbit": -0.14}, "dissociation_energy_of_IrI(CO)3⁺_into_these_in_ωB97M-V_eV": 1.9}, {"dissociative ionisation": "e⁻ + IrI(CO)3 → IrI(CO)2 + CO⁺ + 2 e⁻", "eV": {"ωB97M-V": 15.82, "PBE0-D3(BJ)": 15.69, "r²SCAN-D4": 15.53, "B2GP-PLYP-D3(BJ)": 15.69, "CCSD(T)": 15.51}, "agreement": "They agree on its sign, and span 0.31 eV (2% of ωB97M-V's).", "of_which_eV": {"zero-point": -0.08, "spin–orbit": -0.03}, "dissociation_energy_of_IrI(CO)3⁺_into_these_in_ωB97M-V_eV": 7.25}, {"dissociative attachment": "e⁻ + IrI(CO)3 → IrI(CO)2⁻ + CO", "eV": {"ωB97M-V": -0.63, "PBE0-D3(BJ)": -0.54, "r²SCAN-D4": -0.62, "B2GP-PLYP-D3(BJ)": -0.65, "CCSD(T)": -0.73}, "agreement": "They agree on its sign, and span 0.19 eV (30% of ωB97M-V's).", "of_which_eV": {"zero-point": -0.13, "spin–orbit": -0.02}, "dissociation_energy_of_IrI(CO)3⁻_into_these_in_ωB97M-V_eV": 1.08}, {"ion pair": "e⁻ + IrI(CO)3 → IrI(CO)2⁻ + CO⁺ + e⁻", "eV": {"ωB97M-V": 13.59, "PBE0-D3(BJ)": 13.44, "r²SCAN-D4": 13.21, "B2GP-PLYP-D3(BJ)": 13.37, "CCSD(T)": 13.27}, "agreement": "They agree on its sign, and span 0.38 eV (3% of ωB97M-V's).", "of_which_eV": {"zero-point": -0.13, "spin–orbit": -0.02}}]}], "notes": ["In ωB97M-V the lowest dissociative ionisation here is e⁻ + IrI(CO)3 → IrI(CO)2⁺ + CO + 2 e⁻, at 10.48 eV. It's the lowest in the other methods too.", "In ωB97M-V the lowest dissociative attachment here is e⁻ + IrI(CO)3 → IrI(CO)2⁻ + CO, at -0.63 eV. It's the lowest in the other methods too."]}, "structures": [{"species": "IrI(CO)3", "spin": "singlet", "spins_relaxed": ["singlet", "triplet"], "starts_relaxed": {"by the learned potential": 22, "by DFT": 11}, "in_ωB97X-D3(BJ)": {"parts": [{"part": "Ir", "count": 1, "Hirshfeld_charge_e": -0.01}, {"part": "I", "count": 1, "distances_Å": {"Ir–I": 2.614}, "Hirshfeld_charge_e": -0.2}, {"part": "CO", "count": 2, "distances_Å": {"Ir–C": 1.943}, "Hirshfeld_charge_e": 0.1}, {"part": "CO", "count": 1, "distances_Å": {"Ir–C": 1.873}, "Hirshfeld_charge_e": 0.01}], "angles_degrees": {"C–Ir–C": [93, 174], "C–Ir–I": [87, 180]}, "zero_point_energy_eV": 0.716, "harmonic_wavenumbers_cm⁻¹": "40 73 76 90 97 204 372 375 430 481 492 506 535 589 591 2151 2187 2268", "atoms_Å": "Ir 0.000 0.000 0.000; I -1.508 -1.177 -1.781; C -1.525 -0.087 1.200; O -2.423 -0.144 1.880; C 1.082 0.840 1.277; O 1.740 1.349 2.054; C 1.405 0.001 -1.341; O 2.207 -0.007 -2.135"}}, {"species": "IrI(CO)3⁺", "spin": "doublet", "⟨S²⟩_in_ωB97M-V": 0.76, "spins_relaxed": ["doublet", "quartet"], "starts_relaxed": {"by the learned potential": 21, "by DFT": 8}, "in_ωB97X-D3(BJ)": {"parts": [{"part": "Ir", "count": 1, "Hirshfeld_charge_e": 0.19, "Hirshfeld_spin": 0.52}, {"part": "I", "count": 1, "distances_Å": {"Ir–I": 2.536}, "Hirshfeld_charge_e": 0.2, "Hirshfeld_spin": 0.44}, {"part": "CO", "count": 2, "distances_Å": {"Ir–C": 1.975}, "Hirshfeld_charge_e": 0.21, "Hirshfeld_spin": 0.0}, {"part": "CO", "count": 1, "distances_Å": {"Ir–C": 1.943}, "Hirshfeld_charge_e": 0.2, "Hirshfeld_spin": 0.04}], "angles_degrees": {"C–Ir–C": [93, 175], "C–Ir–I": [87, 153]}, "zero_point_energy_eV": 0.716, "harmonic_wavenumbers_cm⁻¹": "54 82 87 94 95 228 341 362 417 419 423 449 537 541 566 2258 2270 2322", "atoms_Å": "Ir 0.000 0.000 0.000; I -1.166 -1.740 -1.429; C -1.524 -0.134 1.249; O -2.400 -0.222 1.942; C 1.218 0.559 1.407; O 1.939 0.797 2.234; C 1.420 0.044 -1.372; O 2.212 0.056 -2.164"}}, {"species": "IrI(CO)3⁻", "spin": "doublet", "⟨S²⟩_in_ωB97M-V": 0.76, "starts_relaxed": {"by the learned potential": 18, "by DFT": 7}, "in_ωB97X-D3(BJ)": {"parts": [{"part": "Ir", "count": 1, "Hirshfeld_charge_e": -0.12, "Hirshfeld_spin": 0.31}, {"part": "I", "count": 1, "distances_Å": {"Ir–I": 2.704}, "Hirshfeld_charge_e": -0.4, "Hirshfeld_spin": 0.1}, {"part": "CO", "count": 2, "distances_Å": {"Ir–C": 1.91}, "Hirshfeld_charge_e": -0.16, "Hirshfeld_spin": 0.2}, {"part": "CO", "count": 1, "distances_Å": {"Ir–C": 1.856}, "Hirshfeld_charge_e": -0.16, "Hirshfeld_spin": 0.18}], "angles_degrees": {"C–Ir–C": [96, 151], "C–Ir–I": [91, 150]}, "zero_point_energy_eV": 0.674, "harmonic_wavenumbers_cm⁻¹": "27 63 66 79 86 168 365 426 427 434 495 508 514 537 578 2002 2003 2092", "atoms_Å": "Ir 0.000 0.000 0.000; I -1.171 -1.923 -1.498; C -1.600 0.257 1.011; O -2.544 0.414 1.654; C 1.166 0.491 1.358; O 1.872 0.874 2.190; C 1.162 0.478 -1.439; O 1.891 0.769 -2.282"}}], "notes_on_the_results": {"doubts": ["The spin–orbit shift, which is only rough for a transition metal's ions, is 0.49 eV for e⁻ + IrI(CO)3 → Ir(CO)3 + I⁺ + 2 e⁻."]}, "run_times": ["search over shapes, conformers and spins, with the learned potential OrbMol-v2, 2 runs (6 to 8 atoms): 19 to 20 s each on 4 vCPUs (AMD EPYC).", "ωB97X-D3(BJ) relaxations of a neutral species, with its vibrations, and its single points in four functionals and with spin–orbit coupling, and its ions at that structure, its Hartree–Fock orbitals and its dipole in small fields, in PySCF, 3 runs (6 to 8 atoms): 1,010 to 3,052 s each on 8 vCPUs (AMD EPYC, Intel Xeon).", "CCSD(T) in a quadruple-zeta basis, in PySCF, 12 runs (7 to 8 atoms): 336 to 7,605 s each on 32 vCPUs (AMD EPYC, Intel Xeon).", "search over the ions' shapes, conformers and spins, with the learned potential OrbMol-v2, 3 runs (6 to 8 atoms): 29 to 40 s each on 4 vCPUs (AMD EPYC).", "ωB97X-D3(BJ) relaxations of a cation, with its vibrations, and its single points in four functionals and with spin–orbit coupling, in PySCF, 3 runs (6 to 8 atoms): 483 to 1,919 s each on 8 vCPUs (AMD EPYC, Intel Xeon).", "ωB97X-D3(BJ) relaxations of an anion, with its vibrations, and its single points in four functionals and with spin–orbit coupling, in PySCF, 3 runs (6 to 8 atoms): 728 to 2,490 s each on 8 vCPUs (AMD EPYC, Intel Xeon).", "ωB97X-D3(BJ) relaxations of a neutral species, with its vibrations, and its single points in four functionals and with spin–orbit coupling, and its ions at that structure, its Hartree–Fock orbitals and its dipole in small fields, in PySCF, 2 runs (1 to 2 atoms): 21 to 43 s each on 4 vCPUs (AMD EPYC).", "CCSD(T) in a quadruple-zeta basis, in PySCF, 5 runs (1 to 2 atoms): 7 to 45 s each on 4 vCPUs (AMD EPYC).", "ωB97X-D3(BJ) relaxations of a cation, with its vibrations, and its single points in four functionals and with spin–orbit coupling, in PySCF, 2 runs (1 to 2 atoms): 26 to 61 s each on 4 vCPUs (AMD EPYC).", "ωB97X-D3(BJ) relaxations of an anion, with its vibrations, and its single points in four functionals and with spin–orbit coupling, in PySCF (1 atoms): 39 s on 4 vCPUs (AMD EPYC).", "CCSD(T) in a quadruple-zeta basis, in PySCF, 6 runs (6 atoms): 362 to 4,202 s each on 16 vCPUs (AMD EPYC).", "ωB97X-D3(BJ) relaxations of an anion, in PySCF (2 atoms): 14 s on 4 vCPUs (AMD EPYC)."]}